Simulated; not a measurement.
{"formula": "C14H17NO3", "space_group": "Cc", "property": "electric field gradients and quadrupole couplings", "method": {"name": "r²SCAN+rVV10", "program": "dft", "known_error": "In our tests on 74 crystals, 83 quadrupole couplings of various elements lay typically 10% from the measured ones, and within 25% four times in five, though small ones can be far off."}, "notes": ["The gradients are for atoms at rest. Vzz is the tensor's principal value of largest size. A coupling is the size of eQVzz/h, for the isotope's tabulated quadrupole moment Q (Stone, IAEA, INDC(NDS)-0833, 2021). A site's number counts its element's sites in the structure's order.", "Our tests had no ²H, and no ¹⁴N in a molecule. Where water or a CH₃, NH₃ or NH₄ group turns, a measured coupling is an average, and can be far smaller.", "The remaining notes are on the crystal's structure and ground state.", "In a crystal of molecules, the gap in r²SCAN+rVV10 was typically 35 to 45% narrower than by G₀W₀ in our tests."], "structure": {"cell": {"a": 7.314, "b": 16.406, "c": 10.324, "beta": 96.04}, "sites": [["C", "4a", 0, 0.0167, 0], ["C", "4a", 0.0135, 0.3331, 0.4335], ["C", "4a", 0.0288, 0.207, 0.3127], ["C", "4a", 0.1791, 0.3118, 0.505], ["C", "4a", 0.1946, 0.1864, 0.3852], ["C", "4a", 0.2018, 0.4719, 0.8109], ["C", "4a", 0.2324, 0.4309, 0.9427], ["C", "4a", 0.2438, 0.117, 0.0379], ["C", "4a", 0.2702, 0.2397, 0.4822], ["C", "4a", 0.3676, 0.3182, 0.1634], ["C", "4a", 0.397, 0.4481, 0.0281], ["C", "4a", 0.4084, 0.0924, 0.9662], ["C", "4a", 0.44, 0.2207, 0.8365], ["C", "4a", 0.4568, 0.3984, 0.1415], ["H", "4a", 0.0814, 0.4448, 0.7563], ["H", "4a", 0.1523, 0.1564, 0.9751], ["H", "4a", 0.1769, 0.0163, 0.1595], ["H", "4a", 0.1772, 0.4627, 0.3202], ["H", "4a", 0.2373, 0.3526, 0.5815], ["H", "4a", 0.2367, 0.3277, 0.2034], ["H", "4a", 0.29, 0.1502, 0.1268], ["H", "4a", 0.3212, 0.4649, 0.7569], ["H", "4a", 0.3119, 0.205, 0.7789], ["H", "4a", 0.3361, 0.2851, 0.0724], ["H", "4a", 0.3557, 0.059, 0.8785], ["H", "4a", 0.3989, 0.2241, 0.5387], ["H", "4a", 0.4041, 0.1145, 0.4036], ["H", "4a", 0.4588, 0.2831, 0.2326], ["H", "4a", 0.4644, 0.4498, 0.4103], ["H", "4a", 0.4729, 0.3344, 0.7366], ["H", "4a", 0.4969, 0.051, 0.0278], ["O", "4a", 0.0873, 0.0793, 0.7208], ["O", "4a", 0.1123, 0.3837, 0.9752], ["O", "4a", 0.2768, 0.1157, 0.3578], ["N", "4a", 0.1395, 0.0472, 0.0748]], "relaxed_in": "r²SCAN+rVV10", "starting_structure": "a measured one from the Crystallography Open Database"}, "values": {"sites": {"C1": {"Vzz_1e21_V_per_m2": 4.19, "asymmetry": 0.61}, "C2": {"Vzz_1e21_V_per_m2": 2.1, "asymmetry": 0.46}, "C3": {"Vzz_1e21_V_per_m2": 1.95, "asymmetry": 0.41}, "C4": {"Vzz_1e21_V_per_m2": 2.69, "asymmetry": 0.29}, "C5": {"Vzz_1e21_V_per_m2": -3.48, "asymmetry": 0.11}, "C6": {"Vzz_1e21_V_per_m2": 0.69, "asymmetry": 0.63}, "C7": {"Vzz_1e21_V_per_m2": 4.69, "asymmetry": 0.27}, "C8": {"Vzz_1e21_V_per_m2": 3.19, "asymmetry": 0.36}, "C9": {"Vzz_1e21_V_per_m2": 2.02, "asymmetry": 0.21}, "C10": {"Vzz_1e21_V_per_m2": 0.8, "asymmetry": 0.63}, "C11": {"Vzz_1e21_V_per_m2": -0.194, "asymmetry": 0.78}, "C12": {"Vzz_1e21_V_per_m2": -0.9, "asymmetry": 0.62}, "C13": {"Vzz_1e21_V_per_m2": 2.93, "asymmetry": 0.07}, "C14": {"Vzz_1e21_V_per_m2": 4.79, "asymmetry": 0.3}, "H1": {"Vzz_1e21_V_per_m2": 2.82, "asymmetry": 0.03, "isotope": "2H", "quadrupole_coupling_size_MHz": 0.195, "highest_NQR_line_MHz": 0.148}, "H2": {"Vzz_1e21_V_per_m2": 2.67, "asymmetry": 0.08, "isotope": "2H", "quadrupole_coupling_size_MHz": 0.184, "highest_NQR_line_MHz": 0.142}, "H3": {"Vzz_1e21_V_per_m2": 3.08, "asymmetry": 0.13, "isotope": "2H", "quadrupole_coupling_size_MHz": 0.213, "highest_NQR_line_MHz": 0.167}, "H4": {"Vzz_1e21_V_per_m2": 2.75, "asymmetry": 0.01, "isotope": "2H", "quadrupole_coupling_size_MHz": 0.19, "highest_NQR_line_MHz": 0.143}, "H5": {"Vzz_1e21_V_per_m2": 2.89, "asymmetry": 0.07, "isotope": "2H", "quadrupole_coupling_size_MHz": 0.199, "highest_NQR_line_MHz": 0.153}, "H6": {"Vzz_1e21_V_per_m2": 2.78, "asymmetry": 0.03, "isotope": "2H", "quadrupole_coupling_size_MHz": 0.192, "highest_NQR_line_MHz": 0.145}, "H7": {"Vzz_1e21_V_per_m2": 2.69, "asymmetry": 0.05, "isotope": "2H", "quadrupole_coupling_size_MHz": 0.186, "highest_NQR_line_MHz": 0.142}, "H8": {"Vzz_1e21_V_per_m2": 2.8, "asymmetry": 0.02, "isotope": "2H", "quadrupole_coupling_size_MHz": 0.193, "highest_NQR_line_MHz": 0.146}, "H9": {"Vzz_1e21_V_per_m2": 2.81, "asymmetry": 0.06, "isotope": "2H", "quadrupole_coupling_size_MHz": 0.194, "highest_NQR_line_MHz": 0.148}, "H10": {"Vzz_1e21_V_per_m2": 2.82, "asymmetry": 0.05, "isotope": "2H", "quadrupole_coupling_size_MHz": 0.195, "highest_NQR_line_MHz": 0.149}, "H11": {"Vzz_1e21_V_per_m2": 2.71, "asymmetry": 0.03, "isotope": "2H", "quadrupole_coupling_size_MHz": 0.187, "highest_NQR_line_MHz": 0.142}, "H12": {"Vzz_1e21_V_per_m2": 2.84, "asymmetry": 0.08, "isotope": "2H", "quadrupole_coupling_size_MHz": 0.196, "highest_NQR_line_MHz": 0.151}, "H13": {"Vzz_1e21_V_per_m2": 2.65, "asymmetry": 0.19, "isotope": "2H", "quadrupole_coupling_size_MHz": 0.183, "highest_NQR_line_MHz": 0.146}, "H14": {"Vzz_1e21_V_per_m2": 2.82, "asymmetry": 0.03, "isotope": "2H", "quadrupole_coupling_size_MHz": 0.195, "highest_NQR_line_MHz": 0.148}, "H15": {"Vzz_1e21_V_per_m2": 2.68, "asymmetry": 0.09, "isotope": "2H", "quadrupole_coupling_size_MHz": 0.185, "highest_NQR_line_MHz": 0.143}, "H16": {"Vzz_1e21_V_per_m2": 2.94, "asymmetry": 0.07, "isotope": "2H", "quadrupole_coupling_size_MHz": 0.203, "highest_NQR_line_MHz": 0.156}, "H17": {"Vzz_1e21_V_per_m2": 2.73, "asymmetry": 0.03, "isotope": "2H", "quadrupole_coupling_size_MHz": 0.189, "highest_NQR_line_MHz": 0.143}, "O1": {"Vzz_1e21_V_per_m2": -16.7, "asymmetry": 0.02, "isotope": "17O", "quadrupole_coupling_size_MHz": 10.3, "highest_NQR_line_MHz": 3.1}, "O2": {"Vzz_1e21_V_per_m2": -16.0, "asymmetry": 0.12, "isotope": "17O", "quadrupole_coupling_size_MHz": 9.93, "highest_NQR_line_MHz": 2.97}, "O3": {"Vzz_1e21_V_per_m2": 14.5, "asymmetry": 0.63, "isotope": "17O", "quadrupole_coupling_size_MHz": 8.97, "highest_NQR_line_MHz": 2.52}, "N": {"Vzz_1e21_V_per_m2": -4.39, "asymmetry": 0.67, "Vzz_axis": "at 89° to the line to its nearest atom, an H", "isotope": "14N", "quadrupole_coupling_size_MHz": 2.17, "highest_NQR_line_MHz": 1.99}}}, "ground_state": {"method": "r²SCAN+rVV10", "program": "dft", "energy_above_hull_meV_per_atom": 156, "magnetic_order": "none"}, "notes_on_the_results": {"notes": ["By Löwdin's projections, N's p orbital along the axis of Vzz holds 1.49 electrons, and the two across it 1.25 each on average. These counts move charge from anions to cations, so they compare only between sites with like neighbours, and to about 0.03 electron. In our tests such counts followed large changes of a gradient, but not always those of about 10%.", "The remaining notes are on the crystal's structure and ground state.", "Its volume ends 7% smaller and its cell's c ends 6% shorter than in the measured structure from which it began. The calculation leaves out thermal and zero-point expansion."]}, "run_times": {"this_property": ["r²SCAN+rVV10 single point with electric field gradients (70 atoms, 72 k-points): 36 s on 16 vCPUs (AMD EPYC).", "r²SCAN+rVV10 single point (70 atoms, 72 k-points): 55 s on 16 vCPUs (AMD EPYC).", "Together these used 24 vCPU-minutes."]}}